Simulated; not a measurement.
{"formula": "Sc2S3", "space_group": "P-1", "property": "point defect", "of": {"defect": "F on S's site", "site": ["S", "2i", 0.3467, 0.218, 0.3815]}, "method": {"name": "DD-RSH-CAM supercell at one k-point, with the atoms held where r²SCAN left them after a search in PBEsol, and corrected for its size", "program": "VASP 6.6.1, with our DFT code for the band gap and the permittivities, and pydefect 0.10.1 for the correction", "known_error": "Seventeen donors' levels were 0.19 eV from measured ones on average, but the six deeper than 0.1 eV were 0.4 off and the worst 1.7."}, "notes": ["Only the nearest neighbours are listed, so longer bonds may be left out.", "A shallow level's depth isn't the hybrid's own, since the model takes its mass and permittivity from the study in r²SCAN.", "The remaining notes are on the crystal's structure and ground state.", "The gap in r²SCAN is typically 20 to 30% too narrow, by our tests."], "caution": "Some of these results are doubtful; see the notes after them.", "structure": {"cell": {"a": 6.41, "b": 6.409, "c": 12.266, "alpha": 79.98, "beta": 85.02, "gamma": 60.04}, "sites": [["Sc", "1a", 0, 0, 0], ["Sc", "1g", 0, 0.5, 0.5], ["Sc", "2i", 0.3324, 0.3327, 0], ["Sc", "2i", 0.3329, 0.8409, 0.4778], ["Sc", "2i", 0.3349, 0.7474, 0.7531], ["S", "2i", 0.0086, 0.7069, 0.8806], ["S", "2i", 0.0258, 0.1134, 0.6186], ["S", "2i", 0.3214, 0.4858, 0.6185], ["S", "2i", 0.3335, 0.0309, 0.8806], ["S", "2i", 0.343, 0.6171, 0.1213], ["S", "2i", 0.3467, 0.218, 0.3815]], "relaxed_in": "r²SCAN", "starting_structure": "a guess, made by putting other elements into another crystal's structure, and relaxing or resizing it with learned potentials"}, "values": {"host_band_gap_eV": 2.64, "stable_charges": [1, 0], "transition_levels": [{"charges": "+1/0", "above_valence_band_eV": 2.6, "below_conduction_band_eV": 0.04, "kind": "shallow donor"}]}, "ground_state": {"method": "r²SCAN", "program": "our DFT code", "energy_above_hull_meV_per_atom": 12, "magnetic_order": "none"}, "notes_on_the_results": {"notes": ["Charges from +1 to −1 were calculated, in a supercell of 60 atoms whose images lie 11.1 Å apart. There, at one mean-value k-point, away from Γ, VASP relaxed twelve defect structures with PBEsol, and then, with r²SCAN, the best at each charge that the defect held. A relaxation stops, often at its first step in the second functional, once it is predicted to gain under 4 meV more in the first or 8 meV in the second, and that gain is counted. One that runs out of steps may have up to 50 meV left. The size correction (after Kumagai and Oba) uses a static permittivity of 19 to 20 by axis. Of three sites it is on the one that is lowest at a charge of +1, by 0.10 and 0.22 eV in PBEsol. Its other charges were started only there, and on another site its levels may differ. Of the six sites that S has, only three were calculated.", "VASP then ran DD-RSH-CAM on two of the defect's structures and on the perfect cell, with the atoms held. Those are the states that were stable in r²SCAN or might become so, and the hybrid hasn't tested any other charge. The valence-band top is the perfect cell's highest level, moved by r²SCAN's step from its k-point to the true top, and the gap of 2.6 eV is DD-RSH-CAM's by our DFT code. DD-RSH-CAM's share of exact exchange falls from 100% at short range to 14% at long range, which is the inverse of the crystal's electronic permittivity, and is half way between at 0.4 Å.", "As the Fermi level rises through the gap, the defect's charge goes from +1 to 0. (+1/0) is shallow: no deeper state of its electron was found, and a hydrogen-like model with a calculated band mass of 1.1 free-electron masses binds it by roughly 0.039 eV. No negative state was found to be stable in the gap.", "Counting from the valence-band top, the study from r²SCAN's energies, in HSE06's gap of 2.2 eV, has (+1/0) shallow, about 0.039 eV from the conduction-band bottom by a hydrogen-like model.", "At a charge of +1, it has 3 Sc at 2.20 to 2.37 Å, where S had 4 Sc at 2.54 to 2.64 Å (of which 1 Sc is now 3.41 Å away), and lies 0.7 Å off the site.", "In DD-RSH-CAM some of the charge is in a band at a charge of 0, so that state is left out.", "At a charge of −1 the extra electrons spread widely from each of the search's usual starting structures that settled in PBEsol, whose conduction band lies too low. So four distorted starting structures were relaxed again at a k-point where that band lies 0.07 eV higher. None gave a settled structure with those electrons localised in the gap. A DX centre isn't ruled out.", "These further numbers aren't settled. A state at a charge of 0 isn't counted, since some of the charge is in a band. If it is counted, then by DD-RSH-CAM's own states, at +1 and 0, (+1/0) lies 0.19 eV below the conduction-band bottom. The energy of so spread an electron depends on the cell. At its one k-point, the perfect crystal's lowest empty level lies 0.18 eV above the conduction-band bottom, and the electron gains up to 0.24 eV by exchange with itself.", "The remaining notes are on the crystal's structure and ground state.", "The crystal lies 12 meV per atom above another structure of this formula, one from the Materials Project in space group Fddd."]}, "run_times": {"this_property": ["Our DFT code, r²SCAN DFPT permittivity and Born charges with their ground state (20 atoms, 40 k-points, further k-points of its own for the field's response): 47 s on 16 vCPUs (AMD EPYC).", "Our DFT code, RPA@r²SCAN dielectric matrix at one q-point with its ground state (20 atoms, 4 k-points, 1,793 empty bands, 150 eV screening cutoff): 1.9 min on 16 vCPUs (AMD EPYC).", "Our DFT code, DD-RSH-CAM single point (20 atoms, 30 k-points): 3.0 min on 32 vCPUs (AMD EPYC).", "Our DFT code, DD-RSH-CAM's screened stand-in single point with band energies (20 atoms, 30 k-points, bands at 5 k-points): 4.1 min on 32 vCPUs (AMD EPYC).", "Our DFT code, r²SCAN single point (20 atoms, 24 k-points): 12 s on 4 vCPUs (AMD EPYC).", "Our DFT code, HSE06 single point with band energies (20 atoms, 30 k-points, bands at 5 k-points): 3.9 min on 32 vCPUs (AMD EPYC).", "Our DFT code, r²SCAN single point with band energies (20 atoms, 60 k-points, bands at 4 k-points): 14 s on 16 vCPUs (AMD EPYC).", "Our DFT code, r²SCAN DFPT Γ-point phonons, permittivity and Born charges with their ground state (20 atoms, 40 k-points, further k-points of its own for the field's response): 1.8 min on 16 vCPUs (AMD EPYC).", "pydefect, finite-size charge corrections, 12 runs: 2 to 3 s each on 4 vCPUs, summing to 29 s.", "Its runs, timed or not, include those on the perfect crystal, and the semilocal search for the defect's structures."]}}